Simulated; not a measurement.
{"step": "RhCl(PF3)2* + B* → Rh(PF3)2* + BCl*", "face": "Rh(211)", "about": "Part of a network of reactions for the thermal atomic layer deposition of Rh on itself. The slab was cut from the crystal at rev-vdW-DF2's lattice (a = 3.811 Å), and is 8.4 Å thick, with its lowest 50% of atoms held. It has (111) terraces three atoms wide, between (100) steps. In rev-vdW-DF2's tests of this slab with Cl, CO and an adatom, a finer k-mesh than the energies' moved an energy of adsorption by up to 0.02 eV (1.3%), a wider cell (where the site was the same) by 0.006 eV (0.4%), and more held layers by 0.03 eV (1.7%), where the percentages are of those energies' mean size. The clean slab has no moment in rev-vdW-DF2, but r²SCAN+rVV10 has a magnetic state that is 2 meV an atom lower, which isn't used.", "method": "Plane-wave PAW DFT in our DFT code. rev-vdW-DF2 made the structures and vibrations, from starts that learned potentials proposed, and r²SCAN+rVV10, optB88-vdW and RPBE are single points on those structures. optB88-vdW is close kin to rev-vdW-DF2, so their agreement shows little, and RPBE has no dispersion, so it binds large fragments too weakly. A star marks what is adsorbed. Each fragment is alone in its cell on a clean face, where a film that grows is crowded and rough. Energies are electronic, with no zero-point energy unless they say so. The slab is Rh120, with its lowest 60 atoms held, in a cell of 1.78 nm² by 25 Å, with a dipole correction. Its k-mesh is 2×2 shifted for structures and 2×2 shifted for energies, which are extrapolated from a Gaussian smearing of 0.2 eV. Each energy had a search for lower electronic states. rev-vdW-DF2's also tested for a magnet, and the other methods have spin only where it found one. Wavenumbers are with the slab held still, so by the reduced mass the stretch of a bond to one of its atoms is too low, by up to about half where that atom is much the lighter. Reactants and products are each at their lowest found, and apart, from runs that aren't among those timed here. For a metal complex that any cycle doses, a whole silane, H2, O2, O3 and N2O, that is only among the forms in which it lands from the gas. Atoms count as bonded within 1.22 times the sum of their covalent radii plus 0.1 Å, and hollows of different stacking aren't told apart.", "search": "The learned potential PET-MAD began 18 scans and 40 guesses with the bonds half made, and refined the lowest, which it also tried at 24 other places. Another learned potential climbed from 32 copies of the lowest tops. A second search began from a low pose of RhCl(PF3)2* that DFT had relaxed. DFT tried 5 of the lowest paths, and a lower one may exist. Moves between sites and conformers are taken to be faster than the step. One calculator jumped between all these structures, which is the likely cause of any warning on its trajectory's energy.", "known_errors": ["Against 15 barriers of small molecules on Ru, Rh, Ir and NiAl, derived from measurements (three are those of functionals that match molecular beams, one of them RPBE), the mean absolute error was 0.41 eV (46% of the mean size) in rev-vdW-DF2, 0.50 (55%) in r²SCAN+rVV10, 0.35 (39%) in optB88-vdW and 0.16 (18%) in RPBE. On average rev-vdW-DF2 put the 7 from the gas 0.56 eV (77%) too low, the 5 splittings on the surface 0.29 eV (31%) too low and the 3 recombinations 0.28 eV (22%) too high. In rev-vdW-DF2, 29 differences between them of over 0.2 eV (0.87 on average) were 58% off, and 86% had the right sign. So rev-vdW-DF2 missed our pass mark (0.2 eV and 25%, with differences under 50% off and 85% right in sign). RPBE met it. Trends between faces are barely tested. No measured case had a halogen, a precursor or a large ligand, or was on Mo or a silicide.", "In all 26 whole reactions that were checked against tabulated enthalpies (of metal halides, carbonyls and RuO₄), all four methods put the way from the gaseous precursor to the film too far uphill, by a mean 1.6 to 1.9 eV a molecule (47% to 57% of the mean size). Their spread doesn't show this error, and how it's shared among the steps is unknown.", "A random 162 steps were searched again on PET-MAD alone, about three times as hard and from another seed. In rev-vdW-DF2 its top was over 0.1 eV lower (about 14% of a typical barrier) in 24, and that much higher in 11. Only 10 of the lower ones were converged saddles that lead to the products, and those were at most 0.5 eV lower.", "As a test of the program alone, VASP made r²SCAN+rVV10 single points on the same structures for 1099 steps of smaller fragments without spin. Its barriers differed from our DFT code's by a mean 0.004 eV (0.6% of their mean size), and by at most 0.03."], "outcome": "The top is a saddle that was converged on DFT's forces, with a negative curvature along its mode. DFT relaxations from its two sides gave the structures before and after it. Those could stop at 0.05 eV/Å, so either may be a shelf and no true minimum.", "top_above_the_reactants_eV": {"rev-vdW-DF2": 1.43, "r²SCAN+rVV10": 1.63, "optB88-vdW": 1.32, "RPBE": 1.4, "range": "0.31 eV, 21% of their mean size (0.31 eV without RPBE)"}, "reaction_energy_eV": {"rev-vdW-DF2": -0.02, "r²SCAN+rVV10": 0.15, "optB88-vdW": -0.09, "RPBE": -0.24, "range": "0.39 eV, 312% of their mean size (0.24 eV without RPBE)", "signs": "differ"}, "rates": {"about": "By transition-state theory, at kT/h over the highest in free energy of the top and the two sides, with no tunnelling, diffusion or count of equivalent paths. Where two fragments meet, a constant is per site, and is to be multiplied by both coverages. The adsorbate's atoms vibrate harmonically on a rigid slab, with imaginary modes and those under 50 cm⁻¹ raised to that, which understates the entropy of what is loosely bound.", "°C": [200, 300, 400], "forward": {"rev-vdW-DF2_zero_point_change_to_the_top_eV": 0.0, "rev-vdW-DF2_prefactor_over_the_top_at_300_°C_per_s": "1.3e+12", "log10_rate_constant_per_s": {"rev-vdW-DF2": [-3.1, -0.5, 1.4], "r²SCAN+rVV10": [-5.2, -2.2, -0.1], "optB88-vdW": [-1.9, 0.5, 2.3], "RPBE": [-2.7, -0.1, 1.7], "range": [3.3, 2.7, 2.4], "range_without_RPBE": [3.3, 2.7, 2.4]}}, "backward": {"rev-vdW-DF2_zero_point_change_to_the_top_eV": -0.02, "rev-vdW-DF2_prefactor_over_the_top_at_300_°C_per_s": "1.3e+12", "log10_rate_constant_per_s": {"rev-vdW-DF2": [-3.2, -0.5, 1.4], "r²SCAN+rVV10": [-3.5, -0.8, 1.2], "optB88-vdW": [-2.7, -0.1, 1.7], "RPBE": [-5.2, -2.1, 0.0], "range": [2.5, 2.0, 1.7], "range_without_RPBE": [0.8, 0.7, 0.5]}}}, "in_rev-vdW-DF2": {"apart": {"RhCl(PF3)2*": "Rh to 5 Rh; Cl to 3 Rh; P to 1 Rh", "B*": "B to 5 Rh", "Rh(PF3)2*": "Rh to 5 Rh", "BCl*": "B to 4 Rh; Cl to 1 Rh"}, "along_the_path": {"before": {"eV_against_the_top_on_the_structures_mesh": -0.71, "parting_Rh1–Cl2_Å": 2.83, "forming_Cl2–B11_Å": 3.61, "bonded": "Rh to 5 Rh; Cl to 3 Rh; P to 1 Rh; B to 5 Rh"}, "top": {"eV_against_the_top_on_the_structures_mesh": 0.0, "parting_Rh1–Cl2_Å": 2.58, "forming_Cl2–B11_Å": 2.41, "bonded": "Rh to 5 Rh; Cl to 1 Rh; P to 1 Rh; B to 3 Rh"}, "after": {"eV_against_the_top_on_the_structures_mesh": -0.96, "parting_Rh1–Cl2_Å": 4.41, "forming_Cl2–B11_Å": 1.75, "bonded": "Rh to 5 Rh; P to 1 Rh; B to 3 Rh"}}, "at_the_top": {"bonds_to_the_slab_Å": {"Rh1–Rh(s)": [2.67, 2.7, 2.73, 2.78, 2.8], "Cl2–Rh(s)": [2.46], "P8–Rh(s)": [2.35], "B11–Rh(s)": [1.94, 1.95, 2.02]}, "own_bonds_Å": {"Rh1–Cl2": 2.58, "Rh1–P4": 2.17, "F3–P4": 1.59, "P4–F5": 1.58, "P4–F6": 1.58, "Rh1–P8": 2.36, "F7–P8": 1.61, "P8–F9": 1.61, "P8–F10": 1.59}, "bader_charge_e": 0.04, "bader_charges_e": {"Rh1": -0.01, "Cl2": -0.38, "F3": -0.81, "P4": 2.44, "F5": -0.79, "F6": -0.79, "F7": -0.79, "P8": 2.31, "F9": -0.78, "F10": -0.79, "B11": 0.43}, "work_function_eV": {"clean": 5.14, "with_it": 5.58}, "d_band_centre_of_the_bonded_atoms_when_clean_eV": -1.74, "largest_move_of_a_slab_atom_Å": 0.34, "wavenumbers_cm-1": "27i 28 35 40 42 69 79 86 107 120 129 152 180 186 194 206 228 267 294 344 353 387 430 471 479 490 542 707 731 784 796 826 829", "structure_Å": "Rh1 0.00 0.00 0.95; Cl2 1.78 -1.73 1.63; F3 0.53 3.10 1.96; P4 0.25 1.60 2.40; F5 1.41 1.48 3.45; F6 -0.93 1.92 3.39; F7 -1.30 -2.94 2.66; P8 -1.36 -1.37 2.32; F9 -0.61 -1.01 3.70; F10 -2.79 -0.98 2.89; B11 4.03 -1.74 0.76; Rh(s) -0.21 1.48 -1.39; Rh(s) 0.30 -1.17 -1.42; Rh(s) 2.19 0.61 -0.68; Rh(s) -2.37 1.01 0.03; Rh(s) -1.92 -1.67 0.05; Rh(s) 2.64 -2.08 -0.65; Rh(s) 5.31 -3.05 0.10; Rh(s) 4.78 -0.07 0.11"}}, "notes": ["Whatever has over nine atoms other than H is in a wider cell than the rest. Each energy is taken against its own cell's clean slab."], "doubts": ["Some of these results are doubtful; see the notes after them."], "notes_on_the_results": {"doubts": ["RhCl(PF3)2* is 0.16 eV higher in rev-vdW-DF2 in the lowest pose found with no bond past the usual limit."]}, "run_times": ["a search for a fragment's poses with the learned potential PET-MAD (130 atoms): 2,266 s on 16 vCPUs (AMD EPYC).", "a search for a step's saddles with the learned potential PET-MAD, 2 runs (131 atoms): 3,002 to 3,855 s each on 16 vCPUs (AMD EPYC, Intel Xeon).", "rev-vdW-DF2 search for a saddle and its ends in our DFT code, with the learned potential PET-MAD choosing the steps, 4 runs (131 atoms): 1,505 to 12,407 s each on 16 vCPUs (AMD EPYC, Intel Xeon).", "rev-vdW-DF2 relaxation of a slab in our DFT code (120 atoms): 124 s on 16 vCPUs (AMD EPYC).", "rev-vdW-DF2 single point on a slab in our DFT code, with a search for lower electronic states, 3 runs (120 to 131 atoms): 351 to 678 s each on 16 vCPUs (AMD EPYC, Intel Xeon).", "r²SCAN+rVV10 single point on a slab in our DFT code, with a search for lower electronic states, 2 runs (120 to 131 atoms): 251 to 295 s each on 16 vCPUs (AMD EPYC).", "optB88-vdW single point on a slab in our DFT code, with a search for lower electronic states, 2 runs (120 to 131 atoms): 85 to 143 s each on 16 vCPUs (AMD EPYC, Intel Xeon).", "RPBE single point on a slab in our DFT code, with a search for lower electronic states, 2 runs (120 to 131 atoms): 74 to 174 s each on 16 vCPUs (AMD EPYC, Intel Xeon).", "searches for saddles and their ends with a learned potential, and not DFT (131 atoms): 38 s on one shared H100.", "rev-vdW-DF2 relaxation of a held top in our DFT code, with the learned potential PET-MAD choosing the steps (131 atoms): 223 s on 16 vCPUs (AMD EPYC).", "rev-vdW-DF2 force constants of an adsorbate by finite differences in our DFT code, 2 runs (131 atoms): 1,683 to 2,344 s each on 16 vCPUs (AMD EPYC)."]}